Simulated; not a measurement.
{"formula": "C12H10BrN3O2S", "space_group": "P-1", "property": "spin–orbit splittings at the band edges", "method": {"name": "r²SCAN with spin–orbit coupling", "program": "dft", "known_error": "In our tests on 11 semiconductors with no atom heavier than tellurium, r²SCAN's split-off energies were typically 5% under the measured ones (in Carrier and Wei, arXiv:cond-mat/0403409), while its gaps are usually too narrow, and its spin splittings have had only one test against measurement (Sakano et al., arXiv:1205.3005)."}, "notes": ["The bands, and so the gap, were made self-consistent with spin–orbit coupling, with no atom moved.", "The crystal has an inversion, which with time reversal keeps every level twofold, so no band's spins are split.", "Coordinates of k are in the reciprocal axes of the conventional cell."], "caution": "The crystal's structure or ground state is in some doubt; see the notes after the results.", "structure": {"cell": {"a": 6.643, "b": 8.12, "c": 12.432, "alpha": 106.85, "beta": 95.65, "gamma": 95.82}, "sites": [["C", "2i", 0.0064, 0.0511, 0.1825], ["C", "2i", 0.065, 0.8722, 0.1549], ["C", "2i", 0.1567, 0.8987, 0.7477], ["C", "2i", 0.2178, 0.0006, 0.6742], ["C", "2i", 0.2466, 0.3426, 0.4304], ["C", "2i", 0.2499, 0.7564, 0.7479], ["C", "2i", 0.3168, 0.4556, 0.3722], ["C", "2i", 0.3235, 0.2642, 0.041], ["C", "2i", 0.3444, 0.1999, 0.4306], ["C", "2i", 0.4147, 0.713, 0.6855], ["C", "2i", 0.4854, 0.432, 0.316], ["C", "2i", 0.4878, 0.8265, 0.6274], ["H", "2i", 0.0541, 0.2195, 0.8324], ["H", "2i", 0.0942, 0.8283, 0.0669], ["H", "2i", 0.1159, 0.3654, 0.4755], ["H", "2i", 0.1478, 0.4318, 0.1258], ["H", "2i", 0.204, 0.8699, 0.2094], ["H", "2i", 0.2011, 0.6772, 0.7998], ["H", "2i", 0.2933, 0.1122, 0.4764], ["H", "2i", 0.3022, 0.0231, 0.0611], ["H", "2i", 0.3234, 0.5184, 0.0518], ["H", "2i", 0.4592, 0.4783, 0.7277], ["O", "2i", 0.1309, 0.1119, 0.6502], ["O", "2i", 0.3927, 0.9659, 0.625], ["N", "2i", 0.0886, 0.1711, 0.1451], ["N", "2i", 0.2376, 0.1358, 0.0782], ["N", "2i", 0.2495, 0.4146, 0.0694], ["S", "2i", 0.4875, 0.7741, 0.0411], ["Br", "2i", 0.1676, 0.6407, 0.3656]], "relaxed_in": "r²SCAN+rVV10", "starting_structure": "a measured one from the Crystallography Open Database"}, "values": {"r²SCAN_gap_without_the_coupling_eV": 1.98, "r²SCAN_gap_with_the_coupling_eV": 1.98, "valence_top_at": "zone-boundary point k = (0.5, −0.5, 0)", "conduction_bottom_at": "Γ", "valence_spin_splitting_meV": 0, "valence_spin_splitting_coefficient_α_eV_Å": 0, "conduction_spin_splitting_meV": 0, "conduction_spin_splitting_coefficient_α_eV_Å": 0}, "ground_state": {"method": "r²SCAN+rVV10", "program": "dft", "energy_above_hull_meV_per_atom": 283, "magnetic_order": "none"}, "notes_on_the_results": {"notes": ["Without the coupling, neither edge is a threefold level that lies clear of the other bands, so no split-off energy is given.", "The remaining notes are on the crystal's structure and ground state.", "Its cell's c ends 7% shorter than in the measured structure from which it began. The calculation leaves out thermal and zero-point expansion.", "In our tests on crystals of molecules, so narrow a gap in r²SCAN+rVV10 was typically 25 to 40% narrower than HSE06's, which may itself be too narrow."]}, "run_times": {"this_property": ["r²SCAN single point, 2 runs (58 atoms): 10 s (18 k-points) and 13 s (72 k-points) on 16 vCPUs.", "r²SCAN single point with band energies, 3 runs (58 atoms, 18 k-points): from 8 s (bands at 30 k-points) to 47 s (bands at 110 k-points) on 16 vCPUs, summing to 84 s.", "r²SCAN+SOC single point with band energies (58 atoms, 18 k-points, with a search for the band edges over many further k-points): 36 s on 16 vCPUs (Intel Xeon).", "Together these used 38 vCPU-minutes."]}}